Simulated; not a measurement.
{"formula": "Rb3Ag(SeO4)2", "space_group": "P-3m1", "property": "relaxed structure and formation energy", "method": {"name": "r²SCAN", "program": "dft", "known_error": "On oxides and halides in our tests, it missed measured formation enthalpies by 0.07 eV per atom and volumes by 1% on average. Its competing phases and elements may have used any of our builds. Put on one zero, their energies agreed within 0.13 meV per atom in nine of ten, but about one magnetic run in fifty ended in another state."}, "notes": ["A learned potential took the relaxation's first steps, and DFT finished it. No distortion of lower symmetry was looked for, except any that an order of spins or orbitals brings, so the crystal may be unstable against one.", "The hull is built from a list of measured and predicted phases of these elements, in the same method. Most of those were relaxed by a learned potential and then loosely by DFT, which in a few left the potential's cell as it was.", "In our tests the cohesive energies of 22 transition metals missed by 0.4 eV per atom on average, and a compound carries its elements' errors in proportion.", "A label such as Rb1 counts that element's sites, in the structure's order.", "The formation energy is relative to bcc Rb, fcc Ag, trigonal Se and O₂ molecules.", "Our list of phases has no other structure of this formula, so none was compared.", "r²SCAN puts Cu's and Ag's filled d levels too high, so such a compound's gap is typically 0.8 to 1.5 eV too narrow, and can close."], "values": {"formation_energy_eV_per_atom": -1.282, "energy_above_hull_meV_per_atom": 14, "cohesive_energy_eV_per_atom": 3.63, "band_gap_eV": 2.94, "gap_is_direct": false, "least_direct_gap_eV": 3.02, "density_g_per_cm3": 4.41, "volume_Å3_per_atom": 17.49, "magnetic_order": "none", "dimensions_of_bonding": 3, "is_polar": false, "nearest_neighbours_Å": {"Se–O": 1.63, "Ag–O": 2.47, "Rb–O": 2.74}, "neighbours": {"Rb1": "12 O (6 at 3.04 and 6 at 3.47 Å)", "Rb2": "10 O (1 at 2.74, 6 at 3.02 and 3 at 3.25 Å)", "Ag": "6 O at 2.47 Å [AgO₆ octahedron, angles 85 to 95°]", "Se": "4 O (1 at 1.63 and 3 at 1.66 Å) [SeO₄ tetrahedron]", "O1": "1 Se at 1.63 Å and 4 Rb (1 at 2.74 and 3 at 3.47 Å)", "O2": "1 Se at 1.66 Å, 1 Ag at 2.47 Å (Se–O–Ag 162°) and 4 Rb (2 at 3.02, 1 at 3.04 and 1 at 3.25 Å)"}, "shortest_distances_of_other_pairs_Å": {"Rb–Se": 3.45, "Rb–Ag": 3.71}, "lowest_mixture_of_other_formulas": [{"formula": "Rb2SeO4", "space_group": "Pnma", "share_of_atoms": 0.75, "formation_energy_eV_per_atom": -1.547, "structure_is_from": "the Materials Project"}, {"formula": "Ag2SeO4", "space_group": "Fddd", "share_of_atoms": 0.25, "formation_energy_eV_per_atom": -0.54, "structure_is_from": "the Materials Project"}], "energy_above_that_mixture_meV_per_atom": 14}, "structure": {"cell": {"a": 6.014, "c": 7.818}, "sites": [["Rb", "1a", 0, 0, 0], ["Rb", "2d", "1/3", "2/3", 0.3335], ["Ag", "1b", 0, 0, 0.5], ["Se", "2d", "1/3", "2/3", 0.7742], ["O", "2d", "1/3", "2/3", 0.9828], ["O", "6i", 0.1843, 0.8157, 0.6986]], "relaxed_in": "r²SCAN", "before_relaxation": {"source": "a calculated one from the Alexandria database", "space_group": "P-3m1", "cell": {"a": 6.142, "c": 7.994}, "sites": [["Rb", "1a", 0, 0, 0], ["Rb", "2d", "1/3", "2/3", 0.3261], ["Ag", "1b", 0, 0, 0.5], ["Se", "2d", "1/3", "2/3", 0.7706], ["O", "2d", "1/3", "2/3", 0.978], ["O", "6i", 0.1843, 0.8157, 0.6967]]}}, "notes_on_the_results": {"notes": ["Through its 6 O, Ag shares corners with 6 Se. Through its 4 O, Se shares corners with 3 Ag. That count leaves out Rb.", "No moments survive from a start with parallel spins.", "The band gap is indirect, from M to Γ. The least direct gap lies at Γ."]}, "run_times": {"relaxation_and_ground_state": ["The learned potential PET-MAD, first guess at the structure, which DFT may not use (14 atoms): 16 s on 4 vCPUs (AMD EPYC).", "r²SCAN single point, 2 runs (14 atoms): 11 s (36 k-points, spin-polarised) and 11 s (144 k-points) on 4 vCPUs (Intel Xeon).", "r²SCAN relaxation (14 atoms, 36 k-points, 5 steps): 11 s on 4 vCPUs (Intel Xeon).", "r²SCAN single point with band energies, 2 runs (14 atoms, 36 k-points): 7 s (bands at 13 k-points) and 14 s (bands at 38 k-points) on 4 vCPUs (Intel Xeon).", "Together these used 4.7 vCPU-minutes."]}}